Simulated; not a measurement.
{"title": "The resistivity that dilute Pt adds to WSi2", "method": "Plane-wave PAW DFT in our DFT code, at 570 eV with a Fermi–Dirac smearing of 0.1 eV. In a small cell of 81 sites, r²SCAN relaxed each defect from one or more shaken starts with no symmetry, and the lowest end was searched for lower electronic and magnetic states in each functional but LAK, which is run without spin, and only where r²SCAN finds no moment. A moment that gains under 0.01 eV is dropped. That form, and up to two within 0.2 eV of it, were then relaxed with their symmetry held in a large cell of 225 sites at the crystal's own lattice, which chose between them. The resistivity is that of a lone defect in the infinite metal, to all orders in the large cell's self-consistent potential (on 4×4×4 k-points), and is averaged over its equivalent sites and orientations. One at.% is one defect for each 100 of the crystal's atoms. PBEsol, RPBE and LAK take the same structure, scaled to their own volume of the crystal. It's the cold, dilute limit, with no phonons, clusters or Kondo effect, and with no spin–orbit coupling unless that is named.", "our tests": "In our r²SCAN tests on about ten symmetric defects in six good metals, a denser mesh or a smearing of 0.04 eV changed the resistivity by at most 2%, and a cell of half the size by at most 4% (or 5% for one very weak scatterer). On 28 impurities' places, about twice as many fresh starts of the same kinds found nothing lower by more than about 0.01 eV, but other kinds of start often did. The functionals' spread is no bound on the error. Where H, B, C, N, O, F, P, S, Cl or Ar stands for a host atom, it was also searched from farther off that site. That found a lower form or pair at about one site in five, as their records say. Other guests had that search only in a few roomy hosts. About 600 of the searched sites also had a wider search in VASP, which led to a still lower form or pair at about 4% of them, so some of the rest probably have one too.", "lab check": "This method passed its lab check on elemental metals. The main method differed from the measured residual resistivities of 67 solutes and vacancies, in 12 elemental metals, by 30% on average, where our limit for passing is 35%. The 6 vacancies were off by a factor of 1.6 on average (5 too high), and the 12 solutes in cobalt by a factor of 1.6 on average (11 too low). The worst was a magnetic solute, too low by a factor of 4.9 in r²SCAN, but within a quarter in three other functionals. The main method differed from 6 less certain values, among them Ru's only two, by a factor of 2.3 on average. We found no measurement for Rh, Ir or a compound.", "host": {"formula": "WSi2", "structure": "C11b", "space group": "I4/mmm (139)", "a, b and c in r²SCAN, Å": [3.212, 3.212, 7.804]}, "defects": [{"defect": "Pt on the W site", "the added resistivity in the dilute limit, in µΩ·cm per at.%, as a mean over directions": {"r²SCAN": 123.0, "PBEsol": 105.0, "RPBE": 97.4, "LAK": 132.0}, "the methods' range, as % of their mean": 30, "that resistivity along each axis, in r²SCAN": {"a": 136.0, "c": 97.3}, "that resistivity from the small cell, in r²SCAN": {"relaxed": 115.0, "with the host's atoms left on their sites": 110.0, "relaxed, with spin–orbit coupling": 123.0}, "the relaxed defect, in r²SCAN": {"nearest atoms' distances from it, Å (and those of their sites in the perfect crystal)": ["8 Si at 2.65 (2.61)", "2 Si at 2.66 (2.61)", "4 W at 3.24 (3.21)"], "largest move of a host atom, Å": 0.05, "swelling of the crystal at a fixed number of sites, Å³, from the stress": 2.6, "Bader charge, e": -1.15, "host atoms' median Bader charges, e": {"W": 0.1, "Si": -0.05}}, "search": {"starts": 1}, "doubts": ["Some of these results are doubtful; see the notes after them."], "notes_on_the_results": {"doubts": ["Defects add very much in this crystal, as they do in semimetals. The value is only the slope at vanishing concentration, with the pure, cold crystal's Fermi level. A whole at.% would shift and blur the bands, and may add far less, as it may at room temperature."]}}, {"defect": "Pt on the Si site", "the added resistivity in the dilute limit, in µΩ·cm per at.%, as a mean over directions": {"r²SCAN": 164.0, "PBEsol": 144.0, "RPBE": 151.0, "LAK": 181.0}, "the methods' range, as % of their mean": 23, "that resistivity along each axis, in r²SCAN": {"a": 192.0, "c": 109.0}, "that resistivity from the small cell, in r²SCAN": {"relaxed": 200.0, "with the host's atoms left on their sites": 233.0, "relaxed, with spin–orbit coupling": 222.0}, "the relaxed defect, in r²SCAN": {"nearest atoms' distances from it, Å (and those of their sites in the perfect crystal)": ["4 Si at 2.50 (2.59)", "1 Si at 2.57 (2.66)", "1 W at 2.68 (2.53)", "4 W at 2.76 (2.65)"], "largest move of a host atom, Å": 0.15, "distance from the site's middle, Å": 0.09, "swelling of the crystal at a fixed number of sites, Å³, from the stress": 6.7, "Bader charge, e": -1.36, "host atoms' median Bader charges, e": {"W": 0.1, "Si": -0.05}}, "search": {"starts": 1}, "doubts": ["Some of these results are doubtful; see the notes after them."], "notes_on_the_results": {"doubts": ["Defects add very much in this crystal, as they do in semimetals. The value is only the slope at vanishing concentration, with the pure, cold crystal's Fermi level. A whole at.% would shift and blur the bands, and may add far less, as it may at room temperature.", "The small cell's value is 22% higher, so the large one's may not have converged.", "In r²SCAN, PBEsol, RPBE and LAK the program warns that the defect's disturbance fills the supercell."]}}], "where it sits": {"about": "Each place's energy over the lowest one's, in eV, with any host atom that it replaces returned to the crystal. Vibrations are left out, and this doesn't say how much dissolves. The energies depend on the host's chemical potentials, and are given at the two outer bounds, where one of its own point defects costs nothing. A compound that forms a second phase first can stop an eV or more short of either. A functional is left out if those defects lack it, or if in it they would form by themselves. A place that is lowest at both bounds is lowest at any composition, and otherwise these don't settle it.", "at the bound that is rich in W": {"on the W site": {"r²SCAN": 4.01, "PBEsol": 3.86, "RPBE": 3.7}, "on the Si site": {"r²SCAN": 0.0, "PBEsol": 0.0, "RPBE": 0.0}}, "at the bound that is rich in Si": {"on the W site": {"r²SCAN": 0.0, "PBEsol": 0.0, "RPBE": 0.0}, "on the Si site": {"r²SCAN": 4.25, "PBEsol": 4.03, "RPBE": 3.59}}, "halfway between those": {"on the W site": {"r²SCAN": 0.0, "PBEsol": 0.0, "RPBE": 0.06}, "on the Si site": {"r²SCAN": 0.12, "PBEsol": 0.08, "RPBE": 0.0}}}, "series": ["The resistivity of Pt in place of an atom in conductors for wiring (those whose own defects typically add over 60 µΩ·cm per at.%)", "The resistivity of foreign atoms on the W site of WSi2", "The resistivity of foreign atoms on the Si site of WSi2"], "structures, in r²SCAN": {"crystal": {"primitive vectors, Å": [[0.0, -3.2116, 0.0], [-3.2116, 0.0, 0.0], [1.6058, -1.6058, -3.902]], "atoms, Å": ["W 0 0 0", "Si -1.6058 -1.6058 -1.289", "Si 0 -3.2116 -2.6131"], "supercell, in primitive vectors": [[0, 5, 0], [-5, 0, 0], [-4, -1, 3]]}, "Pt on the W site": {"place in the crystal, Å": [0.0, 0.0, 0.0], "nearest atoms, from there": ["Pt 0 0 0", "Si 1.64 1.64 1.289", "Si -1.64 1.64 1.289", "Si 1.64 -1.64 1.289", "Si -1.64 -1.64 1.289", "Si -1.64 1.64 -1.289", "Si 1.64 1.64 -1.289", "Si -1.64 -1.64 -1.289", "Si 1.64 -1.64 -1.289", "Si 0 0 2.66", "Si 0 0 -2.66", "W 0 -3.239 0", "W 0 3.239 0", "W -3.239 0 0", "W 3.239 0 0", "Si 0 3.217 2.601", "Si 3.217 0 2.601", "Si -3.217 0 2.601", "Si 0 -3.217 2.601", "Si 0 3.217 -2.601", "Si -3.217 0 -2.601", "Si 3.217 0 -2.601", "Si 0 -3.217 -2.601"]}, "Pt on the Si site": {"place in the crystal, Å": [-1.606, -1.606, -1.289], "nearest atoms, from there": ["Pt 0 0 -0.086", "Si 0 0 2.483", "Si 1.545 1.545 -1.298", "Si -1.545 1.545 -1.298", "Si 1.545 -1.545 -1.298", "Si -1.545 -1.545 -1.298", "W 1.674 -1.674 1.335", "W -1.674 -1.674 1.335", "W 1.674 1.674 1.335", "W -1.674 1.674 1.335", "W 0 0 -2.768", "Si 0 -3.186 0.009", "Si 0 3.186 0.009", "Si -3.186 0 0.009", "Si 3.186 0 0.009", "Si 0 3.211 2.585", "Si -3.211 0 2.585", "Si 3.211 0 2.585", "Si 0 -3.211 2.585", "W 0 3.223 -2.617", "W 3.223 0 -2.617", "W -3.223 0 -2.617", "W 0 -3.223 -2.617", "Si 1.604 1.604 3.896", "Si -1.604 1.604 3.896", "Si 1.604 -1.604 3.896", "Si -1.604 -1.604 3.896"]}}, "run_times": ["r²SCAN relaxation of the perfect crystal in our DFT code (3 atoms): 11 s on 8 vCPUs (AMD EPYC).", "r²SCAN relaxations from several starts, without symmetry, in our DFT code, 2 runs (81 atoms): 465 to 497 s each on 16 vCPUs (Intel Xeon).", "r²SCAN search for lower electronic states in our DFT code, 2 runs (81 atoms): 477 to 710 s each on 16 vCPUs (AMD EPYC, Intel Xeon 6975P-C).", "PBEsol stresses of the perfect crystal, for its volume, in our DFT code (3 atoms): 13 s on 8 vCPUs (AMD EPYC).", "PBEsol search for lower electronic states in our DFT code, 2 runs (81 atoms): 161 to 189 s each on 16 vCPUs (Intel Xeon, Intel Xeon 6975P-C).", "RPBE stresses of the perfect crystal, for its volume, in our DFT code (3 atoms): 18 s on 8 vCPUs (AMD EPYC).", "RPBE search for lower electronic states in our DFT code, 2 runs (81 atoms): 172 to 345 s each on 16 vCPUs (Intel Xeon, Intel Xeon 6975P-C).", "r²SCAN relaxation in our DFT code, 2 runs (225 atoms): 193 to 423 s each on 16 vCPUs (AMD EPYC 9755, Intel Xeon 6975P-C).", "r²SCAN residual resistivity in our DFT code, 5 runs (81 to 225 atoms): 87 to 570 s each on 16 vCPUs (AMD EPYC, AMD EPYC 9755, Intel Xeon 6975P-C, Intel Xeon Platinum 8488C).", "PBEsol residual resistivity in our DFT code (225 atoms): 403 s on 16 vCPUs (Intel Xeon 6975P-C).", "RPBE residual resistivity in our DFT code (225 atoms): 872 s on 16 vCPUs (Intel Xeon).", "LAK stresses of the perfect crystal, for its volume, in our DFT code (3 atoms): 16 s on 8 vCPUs (AMD EPYC).", "LAK residual resistivity in our DFT code, 2 runs (225 atoms): 533 to 628 s each on 16 vCPUs (AMD EPYC, Intel Xeon 6975P-C).", "r²SCAN+SOC residual resistivity in our DFT code, 2 runs (81 atoms): 511 to 755 s each on 16 vCPUs (Intel Xeon, Intel Xeon 6975P-C).", "r²SCAN single point on the perfect supercell in our DFT code, 2 runs (81 to 225 atoms): 11 to 48 s each on 16 vCPUs (AMD EPYC).", "PBEsol single point on the perfect supercell in our DFT code (225 atoms): 42 s on 16 vCPUs (AMD EPYC).", "RPBE single point on the perfect supercell in our DFT code (225 atoms): 44 s on 16 vCPUs (AMD EPYC).", "r²SCAN stresses of the perfect crystal, for its volume, in our DFT code (3 atoms): 19 s on 8 vCPUs (AMD EPYC).", "r²SCAN residual resistivity in our DFT code, in which at least one calculation stopped for want of memory: 887 s on 16 vCPUs (Intel Xeon Platinum 8488C).", "r²SCAN residual resistivity in our DFT code (225 atoms): 31 s on one H100.", "PBEsol residual resistivity in our DFT code, in which at least one calculation stopped for want of memory: 375 s on 16 vCPUs (Intel Xeon 6975P-C).", "PBEsol residual resistivity in our DFT code (225 atoms): 26 s on one H100.", "RPBE residual resistivity in our DFT code, in which at least one calculation stopped for want of memory: 482 s on 16 vCPUs (Intel Xeon Platinum 8488C).", "RPBE residual resistivity in our DFT code (225 atoms): 32 s on one H100."]}